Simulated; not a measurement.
{"formula": "NbCoB", "space_group": "P2_1/m", "property": "magnetic ground state among collinear orders", "method": {"name": "r²SCAN", "program": "dft", "known_error": "On metals of V to Ni other than oxides and halides in our tests, it told rightly whether a magnet has a net moment or is an antiferromagnet in 82 of 96, made strong magnets' net moments 14% too large on average, and gave moments to 13 of 22 that have no magnetic order. Its competing phases and elements may have used any of our builds. Put on one zero, their energies agreed within 0.13 meV per atom in nine of ten, but about one magnetic run in fifty ended in another state."}, "notes": ["The moments are spins alone, and a site's is that within a sphere whose radius is about 0.4 of its atom's shortest bond.", "A label such as Nb2 counts that element's sites, in the structure's order.", "r²SCAN puts the magnetic metals Cr, Fe and Co too low in energy beside many of their compounds, so one that has been made can seem unstable, most of all where that element is among its competing phases.", "Plain r²SCAN's moments in the antiferromagnetic metals that we tested were about right where the measured ones are large, but 1 to 2 μB too high where those are about 2 μB or less. Plain r²SCAN also gives moments, small or large, to many metals that have no magnetic order."], "caution": "Some of these results are doubtful; see the notes after them.", "values": {"magnetic_order": "antiferromagnetic", "kind_of_order_is_decided_in_this_method": true, "net_moment_μB_per_formula_unit": 0.0, "site_moments_μB": {"Nb2": [0.04, -0.04], "Co1": [1.16, -1.16], "Co2": [0.74, -0.74], "Co3": [0.63, -0.63]}, "list_of_orders": [{"order": "the ground state's order (spins opposed in half of the Co2–Co2 pairs at 2.46 Å, none of the Co2–Co3 pairs at 3.86 Å and half of the Co1–Co1 pairs at 6.57 Å)", "energy_meV_per_magnetic_atom": -6.3}, {"order": "spins opposed in half of the Co2–Co2 pairs at 2.46 Å, all of the Co2–Co3 pairs at 3.86 Å and half of the Co1–Co1 pairs at 6.57 Å", "energy_meV_per_magnetic_atom": -2.3}, {"order": "parallel spins on Co1 with Co3 opposed (0.2 to 1.2 μB on Co)", "energy_meV_per_magnetic_atom": 0}]}, "structure": {"cell": {"a": 5.936, "b": 3.245, "c": 10.21, "beta": 90.63}, "sites": [["Nb", "2e", 0.0317, 0.25, 0.1197], ["Nb", "2e", 0.1547, 0.25, 0.4183], ["Nb", "2e", 0.5312, 0.25, 0.21], ["Co", "2e", 0.1406, 0.25, 0.701], ["Co", "2e", 0.501, 0.25, 0.59], ["Co", "2e", 0.6442, 0.25, 0.9605], ["B", "2e", 0.2658, 0.25, 0.9218], ["B", "2e", 0.7338, 0.25, 0.4189], ["B", "2e", 0.7629, 0.25, 0.7512]], "relaxed_in": "r²SCAN", "starting_structure": "a calculated one from the Alexandria database"}, "ground_state": {"method": "r²SCAN", "program": "dft", "energy_above_hull_meV_per_atom": 30}, "notes_on_the_results": {"notes": ["By their coarse meshes of k-points, the list's energies can be several meV off.", "Another structure of this formula, one built by analogy with a form of NbFeB, in space group P-62m, lies 21 meV per atom below the crystal.", "Spins are parallel out to 2.43 Å, and opposed in half of the Co2–Co2 pairs at 2.45 Å and in half of the Co3–Co3 pairs at 2.50 Å. The spins form (010) layers 1.6 Å apart, two up and two down.", "This is the lowest state found from 21 collinear starts. The list's distances and energies, per Co, are from rougher runs with fewer k-points, on the structure relaxed from parallel spins. With the two compared states relaxed and with the full k-points, this state lies 10.5 meV per Co below the state whose large Co spins are parallel. The list leaves out further states, from +1.5 up.", "In its magnetic order, a distortion shifts atoms by up to 0.01 Å, which is averaged out in the structure that is given."]}}